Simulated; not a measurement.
{"formula": "Li3TbBi2", "space_group": "P-3m1", "property": "Seebeck coefficient against doping and temperature", "of": {"carriers": "holes"}, "method": {"name": "Boltzmann equation at a constant relaxation time, on r²SCAN's bands with spin–orbit coupling", "program": "VASP 6.6.1 and BoltzTraP2 26.3.1", "known_error": "In our tests on six undoped semimetals at 300 K, it had the wrong sign in four, and missed the measured coefficients by 9 to 177 μV/K. In later tests with our DFT code on ScAs and WSi₂, whose bands overlap by over 1 eV, it had the right signs, and missed their small coefficients by up to 7 μV/K. Our only test on a doped crystal whose bands overlap by over 0.1 eV in r²SCAN was Cu₃SbSe₄, which is really a semiconductor, and there it missed measured coefficients by up to 340 μV/K."}, "notes": ["The bands are VASP's, with its own PAW files, since our DFT code can't give spin–orbit coupling with the PAW files that we made to hold 4f in the core. So their gap without the coupling can differ from the ground state's.", "BoltzTraP2 interpolated the bands from 683 k-points that symmetry leaves distinct, and misses further points near the edges by about 1 meV.", "Each mass is that of one parabolic band with as many holes and the same conductivity or Seebeck coefficient. Those are of the holes alone, and count the undoped crystal's own among them.", "The values without an axis are for grains of all orientations side by side.", "While one sign of carrier conducts, the coefficient depends on how the relaxation time changes with energy, and not on its length. The second set of values has scattering in proportion to the density of states, which in doped crystals missed measurements by more, nearly always falling short, and sometimes had the wrong sign. Among undoped semimetals it had the measured sign in CoSi, NbP, NbAs, TaAs and ScAs, but on r²SCAN's bands not in Fe₂VAl.", "Doping only moves the Fermi level in the static crystal's bands, which is crude at 10²¹ per cm³. Phonon drag and polarons are left out, and whether the crystal can be so doped or so heated isn't calculated.", "The remaining notes are on the crystal's structure and ground state.", "Tb is calculated as trivalent, with its 4f electrons held in the core, so their moment and levels are left out. Its PAW file is pslibrary's, regenerated with an added f projector that was set by agreement with VASP.", "The ground state's values with spin–orbit coupling are our DFT code's without it, plus the changes that VASP finds in r²SCAN, since our DFT code can't add it with our PAW files that hold 4f electrons in the core."], "caution": "Some of these results are doubtful; see the notes after them.", "values": {"net_doping_per_cm3": [1e+18, 1e+19, 1e+20, 1e+21], "seebeck_coefficient_microvolt_per_K": {"300 K": [-17, -16, -7, 15], "600 K": [-24, -23, -8, 30], "900 K": [-25, -23, -7, 44]}, "seebeck_coefficient_with_scattering_by_density_of_states_microvolt_per_K": {"300 K": [31, 32, 44, 2], "600 K": [61, 61, 61, 3], "900 K": [63, 63, 59, 5]}, "seebeck_coefficient_by_axis_microvolt_per_K": {"a": {"300 K": [-27, -26, -15, 16], "600 K": [-43, -42, -22, 33], "900 K": [-49, -47, -27, 47]}, "c": {"300 K": [2, 3, 5, 12], "600 K": [14, 15, 18, 25], "900 K": [30, 30, 33, 37]}}, "conductivity_over_relaxation_time_1e18_per_ohm_m_s": {"300 K": [30, 30, 29, 78], "600 K": [33, 33, 32, 77], "900 K": [38, 38, 37, 76]}, "conductivity_over_relaxation_time_by_axis_1e18_per_ohm_m_s": {"a": {"300 K": [30, 29, 27, 80], "600 K": [33, 33, 31, 79], "900 K": [39, 39, 37, 78]}, "c": {"300 K": [32, 32, 32, 73], "600 K": [33, 33, 34, 73], "900 K": [35, 35, 37, 72]}}, "undoped_seebeck_coefficient_microvolt_per_K": {"300 K": -17, "600 K": -24, "900 K": -25}, "undoped_seebeck_coefficient_with_scattering_by_density_of_states_microvolt_per_K": {"300 K": 31, "600 K": 61, "900 K": 63}, "undoped_seebeck_coefficient_by_axis_microvolt_per_K": {"a": {"300 K": -27, "600 K": -43, "900 K": -50}, "c": {"300 K": 2, "600 K": 14, "900 K": 30}}, "undoped_conductivity_over_relaxation_time_1e18_per_ohm_m_s": {"300 K": 30, "600 K": 33, "900 K": 38}, "undoped_conductivity_over_relaxation_time_by_axis_1e18_per_ohm_m_s": {"a": {"300 K": 30, "600 K": 33, "900 K": 39}, "c": {"300 K": 32, "600 K": 33, "900 K": 35}}, "undoped_carriers_of_each_sign_per_cm3": {"300 K": 1.6e+20, "600 K": 1.8e+20, "900 K": 2.3e+20}, "fermi_level_below_the_valence_band_top_eV": {"300 K": [0.42, 0.42, 0.45, 0.89], "600 K": [0.44, 0.44, 0.47, 0.89], "900 K": [0.46, 0.47, 0.5, 0.88]}, "conductivity_mass_in_electron_masses": {"300 K": [0.24, 0.24, 0.24, 0.36], "600 K": [0.25, 0.25, 0.26, 0.37], "900 K": [0.27, 0.27, 0.27, 0.37]}, "seebeck_mass_in_electron_masses": {"300 K": [0.33, 0.33, 0.34, 0.5], "600 K": [0.34, 0.34, 0.35, 0.5], "900 K": [0.36, 0.36, 0.37, 0.51]}, "highest_power_factor_over_relaxation_time_1e10_W_per_m_K2_s": {"300 K": 2.0, "600 K": 7.3, "900 K": 15}, "doping_at_that_power_factor_per_cm3": {"300 K": 7e+20, "600 K": 7e+20, "900 K": 1e+21}, "seebeck_coefficient_at_that_power_factor_microvolt_per_K": {"300 K": 18, "600 K": 34, "900 K": 45}, "overlap_of_these_bands_eV": 0.52}, "structure": {"cell": {"a": 4.634, "c": 7.329}, "sites": [["Li", "1a", 0, 0, 0], ["Li", "2d", "1/3", "2/3", 0.1479], ["Tb", "1b", 0, 0, 0.5], ["Bi", "2d", "1/3", "2/3", 0.7472]], "relaxed_in": "r²SCAN", "starting_structure": "a measured one from the Crystallography Open Database"}, "ground_state": {"method": "r²SCAN", "program": "our DFT code", "energy_above_hull_meV_per_atom": 0, "magnetic_order_without_4f_moments": "none"}, "notes_on_the_results": {"notes": ["The undoped crystal's own electrons and holes change the coefficient by 10 μV/K or more up to 10²⁰ per cm³ at 300 K, up to 10²⁰ at 600 K and up to 10²⁰ at 900 K, and the second set's often at heavier doping and lower temperature too. Those values, of which some even have their sign reversed, hang on the overlap, and on giving electrons and holes the same relaxation time. r²SCAN can close a real gap. In our DFT code and without spin–orbit coupling, HSE06 gives these bands a gap of 0.02 eV.", "The bands have an overlap of 0.52 eV, against a gap or overlap of under 0.05 eV without spin–orbit coupling. A narrow gap or an overlap can change much with the method, and these results with it. The 4f electrons of Tb are held in the core. That leaves out their moments, which would scatter the carriers, and their levels, which may lie in the gap and trap them.", "Within 0.3 eV of their top, the valence bands have maxima at Γ (one valley) and at Γ (one valley, 0.25 eV lower).", "If the real crystal has a gap, even HSE06 may leave it too narrow or closed, since the structure was relaxed without one, which can move the bonds that set it.", "The undoped values hang on the overlap, and the coefficient above all on the assumption that electrons and holes have the same relaxation time. At 300, 600 and 900 K the two sets disagree even in its sign, so the bands alone don't settle it.", "The highest power factor is sought among the dopings of 10¹⁷ to 10²¹ per cm³ that give the coefficient the carriers' own sign, and leave the Fermi level within 0.5 eV of the overlap. At 300, 600 and 900 K its coefficient is under 100 μV/K in size, so the carriers' own conduction of heat would leave a poor thermoelectric.", "The remaining notes are on the crystal's structure and ground state.", "The ground state's bands, in r²SCAN, touch or overlap only slightly, and that functional can close a real gap."]}, "run_times": {"this_property": ["VASP, r²SCAN single point, 3 runs (6 atoms): from 43 s (36 k-points, light settings) to 2.7 min (450 k-points) on 4 vCPUs (AMD EPYC), summing to 5.3 min.", "VASP, r²SCAN single point with band energies (6 atoms, 450 k-points, bands at 478 k-points): 5.7 min on 16 vCPUs (AMD EPYC).", "VASP, r²SCAN+SOC single point with band energies, 4 runs (6 atoms, 450 k-points): from 9.6 min (bands at 40 k-points) to 31 min (bands at 254 k-points) on 16 vCPUs (AMD EPYC), summing to 87 min.", "BoltzTraP2, band interpolation and Boltzmann transport (6 atoms, 5 bands, 683 irreducible k-points): 38 s on 4 vCPUs (AMD EPYC).", "BoltzTraP2, band interpolation and search for valleys (6 atoms, 5 bands, 683 irreducible k-points): 31 s on 4 vCPUs (AMD EPYC).", "Together these used 25 vCPU-hours."]}}